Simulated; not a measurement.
{"material": "amorphous Zr₅₇Pd₄₃", "family": "amorphous metals", "design": {"base": "Zr", "second": "Pd", "second_percent": 43, "third": null, "third_percent": 0, "fourth": null, "fourth_percent": 0}, "nominal_atomic_percent": {"Pd": 43.0, "Zr": 57.0}, "method": "One cell of this glass, which learned potentials quenched from the melt and DFT then relaxed. One cell's values scatter about the glass's. So fast a quench leaves more disorder than a real glass has, and the composition may really crystallise or unmix. VASP then calculated the cells in r²SCAN at one k-point, without spin. A cell counts as relaxed if no force is over 0.15 eV/Å. For the moduli, our DFT code relaxed the atoms of this cell further, to a tolerance of 0.01 eV/Å, in r²SCAN at one k-point, at VASP's volume and with spin treated as in VASP. Atoms moved by up to 0.27 Å, so the moduli are of a slightly different structure from the other values'. Our DFT code then relaxed the atoms again under each of six strains, at ±1%. A cell gives no moduli if an atom then moves by over 0.15 Å. One k-point is coarse for a metal, so a finer mesh could move the moduli either way. The moduli are Voigt's averages, an upper bound. Neighbours are counted within the mean of their solid-angle shells, and their means are over the atoms. The mean bond length averages each kind of bond's median. The formation energy is from the elements' crystals and molecules, whose runs had their own cutoff and k-meshes, with no correction.", "check_against_measurements": {"summary": "Against measurements on amorphous metals, this method's mean error, and its root-mean-square error in a change, were: density 3% high and 9% (31 cases); Young's modulus 9% low and 17% (58 cases, and 2 with no value). Over amorphous materials of all sorts, they were 1% high and 2% for 50 bond lengths, and 1% high and 13% for 53 coordination numbers. No formation energy or thermal conductivity was compared. Magnetisations were compared almost only for alloys rich in Fe, Co and Ni. The spins start parallel, so a dilute alloy can keep a moment here and really be no ferromagnet, as Co₄₅Y₅₅ did, with 0.12 T. Moduli for which DFT relaxed the atoms under strain, as here, weren't compared with measurements. In those that were, a learned potential proposed how the atoms shift, which relaxes them less fully, and so gives stiffer values. So this record's method is probably further below measured moduli, on average, than that comparison shows.", "properties": {"density": {"bar": "missed, with an error in a change of 9%, against a bar of 5.5% and 80% for predicting no change", "least_change_taken_as_resolved": "10%"}, "Young's modulus": {"bar": "unchecked", "least_change_taken_as_resolved": "22%"}}}, "atoms_in_the_cell": {"Pd": 43, "Zr": 57}, "density_g_per_cm3": 8.307, "youngs_modulus_gpa": 63.607, "mean_coordination": 12.28, "mean_bond_length_angstrom": 3.029, "formation_energy_ev_per_atom": -0.488, "bulk_modulus_gpa": 127.167, "shear_modulus_gpa": 22.45, "failures": [], "structure_from_the_learned_potential": {"cubic_cell_side_angstrom": 12.527, "positions_angstrom": {"Pd": [[1.346, 2.536, 3.297], [10.352, 0.797, 7.743], [5.042, 2.531, 7.198], [5.747, 8.296, 10.142], [0.697, 8.33, 4.558], [12.063, 11.677, 0.89], [9.352, 6.654, 7.077], [7.309, 11.497, 6.268], [9.819, 10.453, 11.866], [10.087, 4.539, 1.393], [3.63, 9.598, 2.823], [0.0, 11.095, 5.365], [1.264, 12.505, 10.619], [9.505, 1.843, 0.065], [6.442, 6.799, 4.433], [9.258, 8.862, 1.675], [3.623, 3.79, 10.796], [9.226, 8.297, 9.55], [5.116, 0.301, 9.387], [3.581, 7.559, 4.929], [1.891, 0.786, 0.981], [8.033, 10.584, 3.559], [7.591, 6.826, 11.39], [6.241, 2.995, 4.757], [4.282, 8.805, 7.565], [3.801, 3.972, 3.504], [7.025, 1.224, 1.448], [1.362, 8.866, 8.516], [6.369, 8.734, 2.186], [2.73, 6.125, 0.038], [2.17, 12.439, 6.514], [5.207, 10.868, 11.35], [5.874, 5.585, 9.421], [0.996, 2.599, 11.502], [5.428, 2.743, 12.496], [8.498, 9.247, 7.0], [7.251, 4.495, 7.234], [3.441, 4.593, 8.146], [9.864, 1.915, 5.171], [7.719, 0.245, 8.746], [11.347, 0.335, 3.36], [11.912, 8.896, 0.68], [4.1, 11.905, 4.288]], "Zr": [[7.739, 1.897, 6.699], [6.468, 10.319, 8.705], [8.553, 4.969, 4.738], [11.535, 3.828, 3.969], [12.466, 1.347, 5.779], [8.851, 8.206, 4.546], [4.478, 6.663, 2.525], [3.138, 10.563, 9.54], [1.56, 5.557, 3.77], [7.87, 6.466, 1.722], [3.79, 0.802, 11.638], [11.092, 0.313, 11.052], [12.3, 2.282, 8.936], [9.252, 11.919, 1.59], [12.003, 2.015, 1.25], [8.669, 5.421, 9.42], [2.751, 3.601, 0.928], [6.591, 7.3, 7.334], [8.991, 2.483, 2.755], [10.273, 7.164, 11.865], [6.74, 0.412, 4.044], [1.587, 11.886, 3.227], [2.731, 1.729, 8.668], [1.167, 7.825, 11.259], [1.807, 6.845, 6.955], [5.703, 9.532, 4.88], [10.507, 3.89, 7.139], [0.162, 5.262, 0.792], [11.031, 6.811, 2.681], [0.175, 11.698, 8.195], [2.477, 9.888, 5.903], [1.586, 8.107, 1.989], [3.231, 2.008, 5.245], [5.4, 11.255, 1.569], [4.627, 5.132, 5.831], [9.836, 11.638, 5.512], [11.633, 6.629, 8.947], [7.336, 0.251, 11.456], [4.233, 1.382, 2.316], [1.957, 10.64, 0.103], [4.832, 12.254, 6.852], [7.446, 9.396, 12.136], [6.027, 2.927, 9.689], [1.316, 4.818, 9.911], [7.972, 3.934, 12.118], [5.377, 5.575, 12.198], [1.159, 4.013, 6.557], [4.182, 8.611, 12.517], [10.998, 4.05, 11.066], [3.56, 6.942, 9.64], [11.354, 9.927, 3.202], [9.114, 2.36, 9.644], [9.645, 10.896, 8.955], [12.053, 9.814, 10.412], [6.224, 4.012, 2.32], [11.408, 9.026, 6.932], [11.601, 6.306, 5.594]]}}, "structure_relaxed_by_dft": {"cubic_cell_side_angstrom": 12.502, "positions_angstrom": {"Pd": [[1.423, 2.588, 3.392], [10.447, 0.887, 7.517], [5.24, 2.153, 7.248], [5.735, 8.168, 10.017], [0.786, 8.463, 4.477], [12.114, 11.67, 0.962], [9.51, 6.817, 7.109], [6.937, 10.864, 6.014], [9.557, 10.459, 11.699], [9.979, 4.455, 1.413], [3.397, 9.466, 2.866], [12.319, 11.234, 5.507], [1.373, 12.456, 10.763], [9.46, 1.805, 0.16], [6.393, 6.526, 4.36], [9.085, 8.961, 1.63], [3.627, 3.575, 10.925], [9.148, 8.435, 9.482], [5.245, 0.222, 9.53], [3.372, 7.305, 4.943], [1.942, 0.786, 1.154], [7.741, 10.786, 3.301], [7.598, 6.563, 11.059], [6.201, 3.312, 4.807], [4.347, 8.774, 7.516], [3.761, 4.2, 3.757], [6.982, 0.839, 1.614], [1.401, 8.899, 8.566], [6.234, 8.575, 2.202], [2.674, 6.057, 12.495], [2.169, 12.448, 6.599], [5.252, 10.779, 11.467], [5.812, 5.435, 9.047], [1.025, 2.547, 11.555], [5.606, 2.627, 0.019], [8.892, 9.435, 6.919], [7.318, 5.132, 6.648], [3.296, 4.162, 8.25], [9.959, 2.129, 5.119], [7.555, 0.305, 8.033], [11.363, 0.424, 3.387], [11.699, 8.925, 0.676], [4.077, 11.74, 4.394]], "Zr": [[7.96, 2.56, 6.756], [6.734, 10.34, 8.946], [8.814, 5.087, 4.419], [11.576, 3.938, 3.86], [0.055, 1.459, 5.718], [8.558, 8.319, 4.357], [4.421, 6.532, 2.455], [3.229, 10.449, 9.67], [1.425, 5.691, 3.542], [7.806, 6.376, 1.59], [3.909, 0.705, 11.872], [11.158, 0.434, 11.092], [12.358, 2.354, 8.862], [9.466, 11.857, 1.545], [12.032, 2.073, 1.266], [8.68, 5.12, 9.095], [2.811, 3.633, 1.073], [6.804, 7.609, 7.405], [8.868, 2.34, 2.776], [10.135, 7.225, 11.731], [6.551, 0.62, 4.453], [1.606, 11.77, 3.341], [2.83, 1.476, 8.899], [1.112, 7.811, 11.172], [1.566, 6.79, 7.08], [5.375, 9.144, 4.754], [10.814, 4.092, 7.019], [0.02, 5.294, 0.677], [10.827, 6.897, 2.565], [0.293, 11.778, 8.37], [2.379, 9.848, 6.064], [1.409, 8.017, 1.808], [3.37, 2.044, 5.364], [5.262, 11.131, 1.728], [4.602, 5.227, 6.312], [9.464, 11.836, 5.374], [11.603, 6.557, 8.992], [7.543, 0.171, 11.365], [4.285, 1.435, 2.511], [1.923, 10.555, 0.178], [4.759, 11.915, 7.028], [7.319, 9.124, 12.124], [6.063, 2.866, 9.723], [1.364, 4.754, 10.062], [8.035, 3.859, 11.945], [5.392, 5.498, 12.041], [1.34, 4.087, 6.284], [4.08, 8.48, 12.436], [10.968, 4.023, 11.005], [3.541, 6.851, 9.521], [11.313, 9.894, 3.33], [9.165, 2.129, 9.541], [9.713, 11.177, 8.965], [11.964, 9.894, 10.48], [6.187, 3.941, 2.248], [11.543, 9.162, 7.127], [11.479, 6.648, 5.375]]}}, "run_times": ["tight r²SCAN relaxation in our DFT code, 6 runs (100 atoms): 27 to 140 s each on 16 vCPUs (AMD EPYC).", "r²SCAN relaxations in our DFT code at a strain of each sign, 20 runs (100 atoms): 63 to 287 s each on 16 vCPUs (AMD EPYC, Intel Xeon)."]}